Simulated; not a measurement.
{"formula": "ScAl", "space_group": "Pm-3m", "property": "relaxed structure and ground state", "method": {"name": "RPBE", "program": "dft", "in_general": "The crystal is relaxed with density functional theory in a plane-wave PAW code, using RPBE, a GGA functional, with spin. DFT starts from a learned potential's guess (PET-MAD or PET-OMat) where that lies near the starting structure, and from the starting structure too where the guess goes far. A few collinear magnetic orders are tried wherever a moment survives, and the relaxation keeps the starting symmetry unless such an order lowers it. All this is at 0 K, for perfectly ordered crystals, without zero-point energy, spin–orbit coupling, a Hubbard U or long-range dispersion forces."}, "values": {"volume_Å3_per_atom": 19.83, "density_g_per_cm3": 3.01, "formation_energy_eV_per_atom": -0.431, "band_gap_eV": 0.0, "magnetic_order": "none"}, "structure": {"cell": {"a": 3.41}, "sites": [["Sc", "1a", 0, 0, 0], ["Al", "1b", 0.5, 0.5, 0.5]], "relaxed_in": "RPBE", "starting_structure": "a calculated one from the Materials Project", "before_relaxation": {"space_group": "Pm-3m", "cell": {"a": 3.37}, "sites": [["Sc", "1a", 0, 0, 0], ["Al", "1b", 0.5, 0.5, 0.5]]}}, "notes_on_the_results": {"notes": ["Relaxed ScAl: space group Pm-3m, 2 atoms in the primitive cell, 19.83 Å³ per atom, 3.01 g/cm³", "Neighbours: Sc has 8 Al at 2.95 Å and 6 Sc at 3.41 Å. Al has 8 Sc at 2.95 Å [cube]. The shortest Al–Al distance is 3.41 Å.", "Formation energy: −0.431 eV per atom, from hcp Sc (space group P6_3/mmc, ferromagnetic in RPBE, unlike the real metal) and fcc Al (space group Fm-3m).", "Magnetism: no moments. No lower state came from starting with parallel or opposed spins.", "Band gap (RPBE): none, so it is a metal. The density of states at the Fermi level, averaged over about 0.1 eV, is 0.41 per eV per atom."]}, "run_times": {"this_calculation": ["RPBE single point, 10 runs: from 2 s (2 atoms, 12×12×12 k-mesh, light settings) to 4 s (4 atoms, 686 k-points, spin-polarised, light settings) on 4 vCPUs (AMD EPYC), summing to 32 s.", "RPBE relaxation, 2 runs (2 atoms): 5 s (2,916 k-points, 5 steps) and 5 s (5,324 k-points, 2 steps) on 4 vCPUs (AMD EPYC).", "RPBE single point with band energies (2 atoms, 1,024 k-points, bands at 190 k-points): 3 s on 4 vCPUs (AMD EPYC).", "Together these used 3.0 vCPU-minutes."]}}